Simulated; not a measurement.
{"formula": "C17H13ClCuN4O4", "space_group": "P-1", "property": "electric field gradients and quadrupole couplings", "method": {"name": "r²SCAN+rVV10", "program": "dft", "known_error": "In our tests on 74 crystals, none a known magnet or with a U, 83 quadrupole couplings lay typically 10% from the measured ones, but small ones can be far off, and in four salts with nearly degenerate d orbitals Fe's Mössbauer splittings were mostly 1.6 to 3 times too large."}, "notes": ["The gradients are for atoms at rest. Vzz is the tensor's principal value of largest size. A coupling is the size of eQVzz/h, for the isotope's tabulated quadrupole moment Q (Stone, IAEA, INDC(NDS)-0833, 2021). A site's number counts its element's sites in the structure's order.", "The gradients are those of the magnetic state, whose order, uneven filling of the orbitals or slight distortion can give a site a gradient or an asymmetry that the structure's symmetry forbids. Where it makes a site's atoms differ, the largest is given. An NQR line leaves out the hyperfine field of that order, which would split it.", "Our tests had no ²H, and no ¹⁴N in a molecule. Where water or a CH₃, NH₃ or NH₄ group turns, a measured coupling is an average, and can be far smaller.", "The remaining notes are on the crystal's structure and ground state.", "Without a U, the gap in r²SCAN+rVV10 of a compound with moments on an open d shell can be several times too narrow.", "r²SCAN+rVV10 can choose the wrong magnetic order, or give one to a crystal that really has none."], "caution": "Some of these results are doubtful; see the notes after them.", "values": {"sites": {"Cu": {"Vzz_1e21_V_per_m2": -14.4, "asymmetry": 0.14, "Vzz_axis": "at 82° to its shortest bond (to N)", "isotope": "63Cu", "quadrupole_coupling_size_MHz": 76.4, "highest_NQR_line_MHz": 38.3}, "C1": {"Vzz_1e21_V_per_m2": 3.57, "asymmetry": 0.39}, "C2": {"Vzz_1e21_V_per_m2": 2.48, "asymmetry": 0.06}, "C3": {"Vzz_1e21_V_per_m2": -3.31, "asymmetry": 0.85}, "C4": {"Vzz_1e21_V_per_m2": 3.29, "asymmetry": 0.09}, "C5": {"Vzz_1e21_V_per_m2": 2.81, "asymmetry": 0.4}, "C6": {"Vzz_1e21_V_per_m2": 4.15, "asymmetry": 0.04}, "C7": {"Vzz_1e21_V_per_m2": 4.24, "asymmetry": 0.1}, "C8": {"Vzz_1e21_V_per_m2": 3.27, "asymmetry": 0.26}, "C9": {"Vzz_1e21_V_per_m2": 3.4, "asymmetry": 0.12}, "C10": {"Vzz_1e21_V_per_m2": 2.33, "asymmetry": 0.58}, "C11": {"Vzz_1e21_V_per_m2": 2.7, "asymmetry": 0.08}, "C12": {"Vzz_1e21_V_per_m2": 2.15, "asymmetry": 0.62}, "C13": {"Vzz_1e21_V_per_m2": -2.29, "asymmetry": 0.4}, "C14": {"Vzz_1e21_V_per_m2": -3.18, "asymmetry": 0.53}, "C15": {"Vzz_1e21_V_per_m2": 3.17, "asymmetry": 0.23}, "C16": {"Vzz_1e21_V_per_m2": -2.29, "asymmetry": 0.39}, "C17": {"Vzz_1e21_V_per_m2": -3.2, "asymmetry": 0.82}, "O1": {"Vzz_1e21_V_per_m2": 8.17, "asymmetry": 0.93, "isotope": "17O", "quadrupole_coupling_size_MHz": 5.05, "highest_NQR_line_MHz": 1.35}, "O2": {"Vzz_1e21_V_per_m2": -8.34, "asymmetry": 0.95, "isotope": "17O", "quadrupole_coupling_size_MHz": 5.17, "highest_NQR_line_MHz": 1.38}, "O3": {"Vzz_1e21_V_per_m2": -22.4, "asymmetry": 0.64, "isotope": "17O", "quadrupole_coupling_size_MHz": 13.9, "highest_NQR_line_MHz": 3.89}, "O4": {"Vzz_1e21_V_per_m2": -22.3, "asymmetry": 0.65, "isotope": "17O", "quadrupole_coupling_size_MHz": 13.8, "highest_NQR_line_MHz": 3.87}, "N1": {"Vzz_1e21_V_per_m2": -4.49, "asymmetry": 0.64, "isotope": "14N", "quadrupole_coupling_size_MHz": 2.22, "highest_NQR_line_MHz": 2.02}, "N2": {"Vzz_1e21_V_per_m2": -2.4, "asymmetry": 0.07, "isotope": "14N", "quadrupole_coupling_size_MHz": 1.18, "highest_NQR_line_MHz": 0.909}, "N3": {"Vzz_1e21_V_per_m2": -4.55, "asymmetry": 0.63, "isotope": "14N", "quadrupole_coupling_size_MHz": 2.25, "highest_NQR_line_MHz": 2.04}, "N4": {"Vzz_1e21_V_per_m2": -7.38, "asymmetry": 0.57, "isotope": "14N", "quadrupole_coupling_size_MHz": 3.65, "highest_NQR_line_MHz": 3.25}, "H1": {"Vzz_1e21_V_per_m2": 2.77, "asymmetry": 0.08, "isotope": "2H", "quadrupole_coupling_size_MHz": 0.192, "highest_NQR_line_MHz": 0.147}, "H2": {"Vzz_1e21_V_per_m2": 2.87, "asymmetry": 0.04, "isotope": "2H", "quadrupole_coupling_size_MHz": 0.198, "highest_NQR_line_MHz": 0.151}, "H3": {"Vzz_1e21_V_per_m2": 2.94, "asymmetry": 0.07, "isotope": "2H", "quadrupole_coupling_size_MHz": 0.203, "highest_NQR_line_MHz": 0.156}, "H4": {"Vzz_1e21_V_per_m2": 2.75, "asymmetry": 0.03, "isotope": "2H", "quadrupole_coupling_size_MHz": 0.19, "highest_NQR_line_MHz": 0.144}, "H5": {"Vzz_1e21_V_per_m2": 2.78, "asymmetry": 0.08, "isotope": "2H", "quadrupole_coupling_size_MHz": 0.192, "highest_NQR_line_MHz": 0.148}, "H6": {"Vzz_1e21_V_per_m2": 2.69, "asymmetry": 0.05, "isotope": "2H", "quadrupole_coupling_size_MHz": 0.186, "highest_NQR_line_MHz": 0.142}, "H7": {"Vzz_1e21_V_per_m2": 2.81, "asymmetry": 0.06, "isotope": "2H", "quadrupole_coupling_size_MHz": 0.194, "highest_NQR_line_MHz": 0.148}, "H8": {"Vzz_1e21_V_per_m2": 2.76, "asymmetry": 0.06, "isotope": "2H", "quadrupole_coupling_size_MHz": 0.191, "highest_NQR_line_MHz": 0.146}, "H9": {"Vzz_1e21_V_per_m2": 2.88, "asymmetry": 0.08, "isotope": "2H", "quadrupole_coupling_size_MHz": 0.199, "highest_NQR_line_MHz": 0.153}, "H10": {"Vzz_1e21_V_per_m2": 2.64, "asymmetry": 0.26, "isotope": "2H", "quadrupole_coupling_size_MHz": 0.183, "highest_NQR_line_MHz": 0.149}, "H11": {"Vzz_1e21_V_per_m2": 2.77, "asymmetry": 0.08, "isotope": "2H", "quadrupole_coupling_size_MHz": 0.192, "highest_NQR_line_MHz": 0.147}, "H12": {"Vzz_1e21_V_per_m2": 2.77, "asymmetry": 0.09, "isotope": "2H", "quadrupole_coupling_size_MHz": 0.192, "highest_NQR_line_MHz": 0.148}, "H13": {"Vzz_1e21_V_per_m2": 2.89, "asymmetry": 0.04, "isotope": "2H", "quadrupole_coupling_size_MHz": 0.2, "highest_NQR_line_MHz": 0.152}, "Cl": {"Vzz_1e21_V_per_m2": 4.51, "asymmetry": 0.67, "isotope": "35Cl", "quadrupole_coupling_size_MHz": 8.91, "highest_NQR_line_MHz": 4.78}}}, "structure": {"cell": {"a": 8.789, "b": 8.982, "c": 10.923, "alpha": 103.15, "beta": 104.21, "gamma": 97.13}, "sites": [["Cu", "2i", 0.2351, 0.0765, 0.2743], ["C", "2i", 0.0248, 0.1512, 0.132], ["C", "2i", 0.0811, 0.6434, 0.3234], ["C", "2i", 0.0956, 0.7871, 0.2987], ["C", "2i", 0.11, 0.651, 0.9569], ["C", "2i", 0.1178, 0.8013, 0.9412], ["C", "2i", 0.2112, 0.7679, 0.6536], ["C", "2i", 0.2191, 0.5833, 0.3608], ["C", "2i", 0.2473, 0.6035, 0.0157], ["C", "2i", 0.2628, 0.9071, 0.9872], ["C", "2i", 0.2657, 0.91, 0.6366], ["C", "2i", 0.3201, 0.6747, 0.6912], ["C", "2i", 0.3651, 0.6705, 0.3734], ["C", "2i", 0.3718, 0.8176, 0.3485], ["C", "2i", 0.3908, 0.7096, 0.0566], ["C", "2i", 0.4007, 0.8604, 0.0443], ["C", "2i", 0.4303, 0.9572, 0.6556], ["C", "2i", 0.4797, 0.7291, 0.7102], ["O", "2i", 0.0066, 0.0255, 0.1662], ["O", "2i", 0.163, 0.2347, 0.1673], ["O", "2i", 0.3337, 0.2536, 0.8702], ["O", "2i", 0.4731, 0.4596, 0.8516], ["N", "2i", 0.2383, 0.8734, 0.3103], ["N", "2i", 0.4614, 0.3376, 0.8842], ["N", "2i", 0.465, 0.1325, 0.3076], ["N", "2i", 0.4795, 0.0988, 0.6357], ["H", "2i", -0.0077, 0.8383, 0.2687], ["H", "2i", -0.0038, 0.5711, 0.9192], ["H", "2i", 0.0363, 0.4178, 0.6841], ["H", "2i", 0.0836, 0.7305, 0.6354], ["H", "2i", 0.1846, 0.9852, 0.6068], ["H", "2i", 0.2128, 0.4708, 0.382], ["H", "2i", 0.2453, 0.4868, 0.0275], ["H", "2i", 0.265, 0.0239, 0.9752], ["H", "2i", 0.2838, 0.5618, 0.7053], ["H", "2i", 0.3864, 0.1492, 0.5962], ["H", "2i", 0.4299, 0.3368, 0.2588], ["H", "2i", 0.4763, 0.6307, 0.4041], ["H", "2i", 0.5153, 0.9384, 0.081], ["Cl", "2i", 0.201, 0.2316, 0.4818]], "relaxed_in": "r²SCAN+rVV10", "starting_structure": "a measured one from the Crystallography Open Database"}, "ground_state": {"method": "r²SCAN+rVV10", "program": "dft", "energy_above_hull_meV_per_atom": 300, "magnetic_order": "ferromagnetic", "kind_of_order_is_decided_in_this_method": false}, "notes_on_the_results": {"notes": ["By Löwdin's projections, Cu's d orbitals hold 9.32 electrons, and dxy + dx²−y² − (dxz + dyz)/2 − dz² is −0.56, with z along the axis of Vzz. These counts move charge from anions to cations, so they compare only between sites with like neighbours, and to about 0.03 electron. A positive imbalance makes Vzz more positive, but uneven p orbitals, which aren't counted, often outweigh it.", "Where the asymmetry is near 1, Vzz's sign and axis say little.", "The remaining notes are on the crystal's structure and ground state.", "The magnetic order is undecided, since the lowest states are too close to rank with confidence.", "The gap depends on the order: in r²SCAN+rVV10 and on the same k-points, another state, with opposed spins and no net moment, has a gap that is 0.07 eV wider."]}, "run_times": {"this_property": ["r²SCAN+rVV10 single point with electric field gradients (80 atoms, 64 k-points, spin-polarised): 3.8 min on 16 vCPUs (Intel Xeon).", "r²SCAN+rVV10 single point (80 atoms, 64 k-points, spin-polarised): 5.8 min on 16 vCPUs (Intel Xeon).", "Together these used 2.6 vCPU-hours."]}}